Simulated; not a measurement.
{"formula": "Li2Cu2PuS4", "space_group": "C2/m", "property": "band gap", "method": {"name": "HSE06, without phonons or spin–orbit coupling", "program": "dft", "known_error": "We have no test on such magnets, and in our tests on four magnetic dioxides of actinides HSE06 missed the measured gap by 0.3 eV on average."}, "notes": ["The least direct gap is taken within one spin.", "HSE06's band edges were sought on its k-mesh, at points where the ground state's bands lie at or near their edges, and where its own levels pointed to a narrower gap. So a place that symmetry doesn't fix is usually taken from those bands, and is only rough.", "Spin–orbit coupling, which is left out, splits a partly filled f shell, and may change this gap markedly.", "Coordinates of k are in the reciprocal axes of the conventional cell.", "The remaining notes are on the crystal's structure and ground state.", "A partly filled 5f shell has several states in r²SCAN, and a calculation can end in one that is up to 0.1 eV per atom above the lowest, with another gap and another ranking of the magnetic orders.", "r²SCAN puts the filled 5f levels of plutonium too high and the empty ones too low, so the real gap may be much wider than r²SCAN's.", "r²SCAN can choose the wrong magnetic order, or give one to a crystal that really has none."], "caution": "The crystal's structure or ground state is in some doubt; see the notes after the results.", "values": {"band_gap_eV": 0.88, "gap_type": "indirect", "valence_top_at": "Γ", "conduction_bottom_at": "near k = (1, 0.33, 0)", "least_direct_gap_eV": 1.04, "least_direct_gap_at": "zone-boundary point k = (1, 0, 0)", "band_gap_with_spin_orbit_eV": null}, "structure": {"cell": {"a": 14.22, "b": 3.776, "c": 7.441, "beta": 123.17}, "sites": [["Li", "4i", 0.1431, 0, 0.5573], ["Cu", "4i", 0.3235, 0, 0.0324], ["Pu", "2a", 0, 0, 0], ["S", "4i", 0.2255, 0, 0.2021], ["S", "4i", 0.4865, 0, 0.7263]], "relaxed_in": "r²SCAN", "starting_structure": "a calculated one from the Open Quantum Materials Database"}, "ground_state": {"method": "r²SCAN", "program": "dft", "energy_above_hull_meV_per_atom": 20, "band_gap_eV": 0.26, "band_gap_with_spin_orbit_eV": 0.2, "magnetic_order": "ferromagnetic", "kind_of_order_is_decided_in_this_method": false}, "notes_on_the_results": {"notes": ["Both edges belong to the majority spin.", "HSE06 with spin–orbit coupling isn't set up here for magnets. The change that the coupling makes in r²SCAN would leave a gap of 0.82 eV, but what it does to this partly filled shell there needn't hold in HSE06.", "The remaining notes are on the crystal's structure and ground state.", "The ground state's moments on plutonium are the spins alone, without the orbital moments that spin–orbit coupling brings. The real moments on plutonium, and their order, may be quite different, or they may vanish.", "The magnetic order is undecided, since the states that were compared may fill their orbitals differently."]}, "run_times": {"this_property": ["HSE06 single point with band energies, 2 runs (9 atoms, 54 k-points, bands at 8 k-points, spin-polarised): 6.8 to 11 min each on 16 vCPUs (Intel Xeon).", "PBEsol+U single point, 2 runs (9 atoms, 16 k-points, spin-polarised): 12 to 22 s each on 4 vCPUs (Intel Xeon).", "PBEsol+U search for the lowest filling of the orbitals (9 atoms, 16 k-points, spin-polarised, light settings): 1.8 min on 4 vCPUs (Intel Xeon).", "Together these used 5.0 vCPU-hours."]}}